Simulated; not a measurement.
{"material": "amorphous Si₆₄B₃₆ oxide", "family": "silicate glasses and oxynitrides", "design": {"base": "Si", "second": "B", "second_percent": 36, "third": null, "third_percent": 0, "fourth": null, "fourth_percent": 0, "nitrogen": 0}, "nominal_atomic_percent": {"B": 12.77, "O": 64.54, "Si": 22.7}, "method": "The learned potential PET-MAD-S 1.6 cooled 6 melts of about 100 atoms (starting temperature 4200 to 4500 K) at 120 K/ps, with its pressure corrected to DFT's, to 45% of their starting temperature, and then to 300 K in a few ps. r²SCAN+rVV10 then relaxed each glass's atoms and volume at 0 K. Springs kept the hot anions from pairing. So fast a quench leaves more disorder than a real glass has, and the composition may really crystallise or unmix. VASP then calculated the cells in r²SCAN+rVV10 at one k-point, without spin. A cell counts as relaxed if no force is over 0.15 eV/Å. A learned potential proposes how the ions follow a strain or a field, and directions in which it slides are pinned. That can leave one cell's modulus a fifth too high. The moduli are Voigt's averages, an upper bound. Neighbours are counted within 1.32 times the cation's usual distance to its three nearest anions, and their means are over the cations. The mean bond length averages each kind of bond's median. The formation energy is from the elements' crystals and molecules, whose runs had their own cutoff and k-meshes, with no correction. The electrons' responses are plain r²SCAN's. The spectrum is of independent electrons on a finer mesh, with the empty bands raised by HSE06's shift. Tauc's line is fitted where α is 30,000 to 200,000 per cm, and no gap is given where it ends well below the cells' lowest transitions. The index is at 633 nm, from ε∞ in a finite field, with that spectrum's dispersion.", "check_against_measurements": {"summary": "Against measurements on dense films and bulk glasses of oxides and oxynitrides, this method's mean error, and its root-mean-square error in a change, were: density 1% low and 5% (45 cases); Young's modulus 18% low and 21% (29 cases); index 1% high and 3% (34 cases); dielectric constant κ 3% low and 37% (76 cases); Tauc gap 13% low and 23% (31 cases, and 1 with no value). Over amorphous materials of all sorts, they were 1% high and 2% for 50 bond lengths, and 1% high and 13% for 53 coordination numbers. No formation energy or thermal conductivity was compared.", "properties": {"density": {"bar": "met", "least_change_taken_as_resolved": "12%"}, "Young's modulus": {"bar": "missed, with an error in a change of 21% (23% among films), against a bar of 11% and 64% for predicting no change", "least_change_taken_as_resolved": "26%"}, "refractive index": {"bar": "missed, with an error in a change of 4.1% among films, against a bar of 3.5% and 19% for predicting no change", "least_change_taken_as_resolved": "7%"}, "dielectric constant κ": {"bar": "missed, with an error in a change of 37% (45% among films), against a bar of 15% and 90% for predicting no change", "least_change_taken_as_resolved": "57%"}, "Tauc gap": {"bar": "missed, with an error in a change of 23%, against a bar of 9% and 39% for predicting no change", "least_change_taken_as_resolved": "26%"}, "mean bond length": {"bar": "missed, with an error in a change of 2.7% among films, against a bar of 2% and 22% for predicting no change", "least_change_taken_as_resolved": "4%"}, "mean coordination number": {"bar": "missed, with an error in a change of 13% (15% among films), against a bar of 10% and 69% for predicting no change", "least_change_taken_as_resolved": "17%"}}}, "density_g_per_cm3": {"mean": 2.083, "standard_error": 0.025, "cells": 6}, "youngs_modulus_gpa": {"mean": 44.232, "standard_error": 2.331, "cells": 6}, "refractive_index": {"mean": 1.455, "standard_error": 0.008, "cells": 4}, "static_dielectric_constant": {"mean": 3.577, "standard_error": 0.066, "cells": 4}, "tauc_gap_ev": {"mean": 8.376, "standard_error": 0.059, "cells": 4}, "mean_coordination": {"mean": 3.627, "standard_error": 0.009, "cells": 6}, "mean_bond_length_angstrom": {"mean": 1.545, "standard_error": 0.002, "cells": 6}, "formation_energy_ev_per_atom": {"mean": -2.82, "standard_error": 0.006, "cells": 6}, "reuss_lower_bound_on_youngs_modulus_gpa": 30.411, "neighbours": {"B": {"O": {"number": 2.961, "median_distance_angstrom": 1.367}}, "O": {"B": {"number": 0.583, "median_distance_angstrom": 1.367}, "Si": {"number": 1.409, "median_distance_angstrom": 1.619}}, "Si": {"O": {"number": 4.0, "median_distance_angstrom": 1.619}}}, "spectrum": {"note": "Near and below the gap it includes the defect states that so fast a quench leaves.", "photon_energy_ev": [7.4, 7.9, 8.4, 8.9, 9.4, 9.9, 10.4, 10.9, 11.4], "epsilon_2": [0.001, 0.01, 0.042, 0.17, 0.636, 1.124, 1.443, 1.523, 1.73]}, "notes_on_the_results": {"remarks": ["HSE06's highest filled and lowest empty levels at Γ, which may be a defect's, lie 7.31, 7.46, 7.40, 7.40 eV apart in the cells. It puts the six levels on each side of the gap 1.13 eV further apart, on average, than r²SCAN does.", "Tauc's line is fitted to the cells' mean r²SCAN spectrum of independent electrons, raised by that much, where α is 30,000 to 200,000 cm⁻¹. α first reaches 10,000 cm⁻¹ at 8.40 eV and 100,000 cm⁻¹ at 9.20 eV.", "The cells' own indices are 1.448, 1.478, 1.450, 1.443, and those cells' mean density is 2.071 g/cm³."]}, "run_times": ["melt and quench on the learned potential PET-MAD-S 1.6 (with VASP's single points, to correct its pressure), 6 runs (96 to 104 atoms): 3,154 to 7,059 s each on 4 vCPUs (AMD EPYC, Intel Xeon).", "r²SCAN+rVV10 relaxation in VASP, 6 runs (96 to 104 atoms): 318 to 580 s each on 16 vCPUs (AMD EPYC).", "r²SCAN response to a field in VASP, 4 runs (96 to 104 atoms): 840 to 1,787 s each on 16 vCPUs (AMD EPYC).", "r²SCAN response to a field in VASP (again, by damped steps, as the Born charges had missed their sum rule), 4 runs (96 to 104 atoms): 1,014 to 2,680 s each on 16 vCPUs (AMD EPYC, Intel Xeon).", "r²SCAN+rVV10 force constants in VASP, 4 runs (96 to 104 atoms): 295 to 624 s each on 16 vCPUs (AMD EPYC).", "r²SCAN+rVV10 elastic constants in VASP, 6 runs (96 to 104 atoms): 568 to 901 s each on 16 vCPUs (AMD EPYC, Intel Xeon).", "HSE06 levels in VASP, 4 runs (96 to 104 atoms): 101 to 163 s each on 16 vCPUs (AMD EPYC, Intel Xeon).", "r²SCAN optical spectrum in VASP, 4 runs (96 to 104 atoms): 380 to 690 s each on 16 vCPUs (AMD EPYC, Intel Xeon)."]}